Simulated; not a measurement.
{"material": "amorphous HfSrO₃ on GaN", "family": "amorphous insulators on GaN and silicon carbide", "design": {"channel": "GaN", "host": "Sr", "guest": "Hf", "share": 0.5, "nitrogen": 0}, "what": "one cell of amorphous HfSrO₃", "formula": "Hf20Sr20O60", "method": "Quenched from the melt with the learned potential PET-MAD, which also gave the vibrations, and relaxed with its cell in r²SCAN (our DFT code). The gap with vibrations is from one snapshot, so its difference from the gap at rest is noisy. A gap is at Γ. It passes over one filled level for every 20 anions, and up to as many empty ones that are spread over fewer than ten atoms. The optical permittivity is from r²SCAN in VASP.", "check_against_measurements": {"summary": "Barriers for holes were compared with 18 photoemission values from three groups, mostly of simple oxides on GaN. A change of insulator within one group's values was 0.63 eV off, against 1.03 eV for predicting no change, but among the metal oxides alone it was hardly better than predicting no change. Barriers for electrons failed the same check (1.6 eV off, no better than no change), and oxynitrides, the interface's own dipole and the other properties are unchecked.", "properties": {"barrier for holes": {"bar": "missed, with an error in a change of 0.63 eV, where 0.5 was allowed and predicting no change gives 1.03", "least_change_taken_as_resolved": "0.65 eV"}}, "failed": {"barrier for electrons": "an error in a change of 1.63 eV, against a bar of 0.50 and 1.60 for predicting no change"}}, "known_limit": "Against 12 measured cases on GaN and SiC, ten of this method's conduction edges were within about 0.8 eV, as often high as low. MgO's was about 3 eV too low, and that of an oxide of Al and Ti 1.5 eV too high. So a change in the barrier for electrons between insulators was no better than predicting none.", "caveats": ["By our own rule, a cell is partly crystallised if its cations' strongest Bragg peak is over half a perfect crystal's. Glassy ones have 0.15 to 0.4 of it, and some lie between.", "The hybrid's gaps of these glasses can miss those of real films by about 2 eV either way. Silica's is 9.9 eV against a measured 8.9 (Afanas'ev and Stesmans, 2000), and MgO's barriers on GaN are 2.3 eV for holes and 0.1 for electrons, against a measured 1.2 and 2.8 (Supardan and colleagues, 2019)."], "quench_ps": 13.8, "partly_crystallised": false, "density_g_cm3": 6.511, "optical_permittivity_zz": 3.487, "gap_ev": {"r2scan": 3.555, "hse06": 4.55, "dielectric_dependent_pbe0": 5.601, "dielectric_dependent_pbe0_with_vibrations": 5.59}, "cations": {"Hf": {"anions_around": 5.4, "median_bond_angstrom": 2.062}, "Sr": {"anions_around": 6.35, "median_bond_angstrom": 2.56}}, "largest_force_left_ev_angstrom": 0.054, "structure_from_learned_potential": {"lattice_angstrom": [[11.913, 0.0, 0.0], [0.0, 11.913, 0.0], [0.0, 0.0, 11.913]], "sites_fractional": [["Hf", 0.6604, 0.5007, 0.0933], ["Hf", 0.6625, 0.2394, 0.2918], ["Hf", 0.9272, 0.1129, 0.3217], ["Sr", 0.7089, 0.4398, 0.5299], ["Sr", 0.242, 0.1627, 0.6123], ["O", 0.1229, 0.5225, 0.8309], ["O", 0.9822, 0.6215, 0.5682], ["Hf", 0.7769, 0.1867, 0.7543], ["O", 0.9797, 0.8475, 0.0795], ["O", 0.2091, 0.1929, 0.8078], ["O", 0.3182, 0.3302, 0.4561], ["O", 0.7807, 0.5442, 0.9936], ["O", 0.0139, 0.2941, 0.8246], ["Hf", 0.4569, 0.1962, 0.4441], ["O", 0.1485, 0.1511, 0.425], ["O", 0.4738, 0.7539, 0.3468], ["O", 0.6205, 0.7469, 0.9975], ["O", 0.5319, 0.4954, 0.9963], ["Sr", 0.4962, 0.3646, 0.8335], ["O", 0.3137, 0.5879, 0.4923], ["Sr", 0.892, 0.4543, 0.8461], ["O", 0.3693, 0.0803, 0.3661], ["Hf", 0.3064, 0.5863, 0.8342], ["O", 0.1847, 0.9241, 0.2796], ["Sr", 0.7839, 0.77, 0.1441], ["O", 0.2709, 0.1372, 0.1347], ["Sr", 0.2743, 0.7795, 0.3954], ["Hf", 0.9817, 0.62, 0.396], ["O", 0.8015, 0.152, 0.2241], ["O", 0.5172, 0.3314, 0.3612], ["O", 0.4625, 0.2328, 0.9621], ["O", 0.6474, 0.6163, 0.2146], ["O", 0.5478, 0.1648, 0.1904], ["Sr", 0.533, 0.9716, 0.2665], ["O", 0.8607, 0.8386, 0.6077], ["Sr", 0.4044, 0.3073, 0.1418], ["Sr", 0.4691, 0.7012, 0.5938], ["Sr", 0.8849, 0.4077, 0.2466], ["O", 0.6922, 0.3504, 0.1532], ["O", 0.2479, 0.7268, 0.7597], ["Hf", 0.5791, 0.9039, 0.9917], ["O", 0.226, 0.348, 0.0065], ["O", 0.8849, 0.094, 0.4839], ["O", 0.6915, 0.8385, 0.3222], ["O", 0.0802, 0.4876, 0.3644], ["Hf", 0.0501, 0.8173, 0.2317], ["Hf", 0.6282, 0.6938, 0.3707], ["Sr", 0.4337, 0.6844, 0.1312], ["O", 0.3699, 0.513, 0.2452], ["O", 0.5208, 0.9045, 0.6103], ["Hf", 0.9659, 0.2302, 0.554], ["O", 0.0132, 0.3695, 0.1032], ["O", 0.0763, 0.1255, 0.9898], ["Hf", 0.5103, 0.0337, 0.7016], ["O", 0.4603, 0.6013, 0.7714], ["O", 0.0377, 0.1133, 0.6506], ["O", 0.0711, 0.7584, 0.4], ["O", 0.6636, 0.728, 0.5386], ["O", 0.7773, 0.5717, 0.7097], ["Sr", 0.3366, 0.0857, 0.9501], ["Sr", 0.1552, 0.5307, 0.6123], ["Sr", 0.1293, 0.7658, 0.9702], ["O", 0.2943, 0.6245, 0.9897], ["O", 0.4502, 0.1704, 0.61], ["O", 0.2106, 0.9007, 0.565], ["O", 0.4488, 0.9014, 0.0874], ["Hf", 0.1486, 0.3272, 0.3978], ["Sr", 0.1792, 0.5177, 0.1527], ["Hf", 0.406, 0.4793, 0.4008], ["Sr", 0.641, 0.6238, 0.8503], ["O", 0.84, 0.2949, 0.6413], ["O", 0.9798, 0.2762, 0.3839], ["O", 0.1749, 0.7246, 0.1679], ["O", 0.1023, 0.3348, 0.5699], ["O", 0.6723, 0.089, 0.6767], ["O", 0.761, 0.3354, 0.3838], ["O", 0.114, 0.9477, 0.8216], ["O", 0.6985, 0.2949, 0.8443], ["O", 0.3065, 0.423, 0.7714], ["Hf", 0.0491, 0.12, 0.8248], ["Hf", 0.2187, 0.0818, 0.2828], ["Hf", 0.821, 0.6821, 0.5919], ["Sr", 0.9051, 0.0318, 0.0599], ["O", 0.7034, 0.9693, 0.0722], ["O", 0.0559, 0.1288, 0.2135], ["O", 0.8107, 0.6031, 0.4301], ["O", 0.5479, 0.5483, 0.4566], ["O", 0.2046, 0.3152, 0.2422], ["O", 0.9461, 0.9477, 0.3035], ["Hf", 0.1204, 0.2456, 0.1018], ["Hf", 0.2325, 0.8894, 0.7225], ["O", 0.6045, 0.123, 0.4124], ["Hf", 0.172, 0.3558, 0.8514], ["Sr", 0.7108, 0.9457, 0.5149], ["Sr", 0.6442, 0.179, 0.0183], ["Sr", 0.014, 0.9272, 0.5167], ["O", 0.5482, 0.0092, 0.8666], ["O", 0.8766, 0.0992, 0.8555], ["O", 0.9436, 0.6714, 0.2393], ["O", 0.3467, 0.0015, 0.7538]]}, "structure_after_r2scan": {"lattice_angstrom": [[11.848, 0.115, -0.807], [0.115, 11.218, 0.094], [-0.807, 0.094, 12.113]], "sites_fractional": [["Hf", 0.6139, 0.5448, 0.0888], ["Hf", 0.6447, 0.2524, 0.3084], ["Hf", 0.9199, 0.1037, 0.2978], ["Sr", 0.721, 0.4507, 0.5431], ["Sr", 0.234, 0.1512, 0.6233], ["O", 0.0747, 0.5331, 0.8769], ["O", 0.0247, 0.6655, 0.5739], ["Hf", 0.7764, 0.168, 0.7518], ["O", 0.9604, 0.8267, 0.0533], ["O", 0.2113, 0.2047, 0.8108], ["O", 0.3193, 0.3347, 0.472], ["O", 0.7445, 0.5236, 0.0105], ["O", 0.0112, 0.2913, 0.8361], ["Hf", 0.4537, 0.1907, 0.4638], ["O", 0.1528, 0.1327, 0.4254], ["O", 0.4655, 0.7654, 0.3252], ["O", 0.6023, 0.7261, 0.0149], ["O", 0.4487, 0.5364, 0.0169], ["Sr", 0.4847, 0.3215, 0.7937], ["O", 0.3338, 0.6067, 0.4907], ["Sr", 0.8849, 0.4353, 0.8961], ["O", 0.3685, 0.0693, 0.3782], ["Hf", 0.384, 0.5948, 0.8563], ["O", 0.1995, 0.9151, 0.2563], ["Sr", 0.7757, 0.7969, 0.1648], ["O", 0.272, 0.1493, 0.1479], ["Sr", 0.3053, 0.8299, 0.438], ["Hf", 0.9991, 0.637, 0.4032], ["O", 0.783, 0.1799, 0.2193], ["O", 0.5033, 0.3315, 0.3718], ["O", 0.4595, 0.2403, 0.9592], ["O", 0.6643, 0.6272, 0.2298], ["O", 0.5439, 0.1669, 0.1953], ["Sr", 0.5082, 0.9756, 0.2596], ["O", 0.8784, 0.8521, 0.6314], ["Sr", 0.4025, 0.3334, 0.132], ["Sr", 0.5032, 0.6823, 0.6143], ["Sr", 0.8522, 0.4171, 0.2327], ["O", 0.6345, 0.3875, 0.1775], ["O", 0.3243, 0.6977, 0.7129], ["Hf", 0.5491, 0.8856, 0.9577], ["O", 0.2076, 0.3594, 0.0211], ["O", 0.8927, 0.073, 0.4553], ["O", 0.6842, 0.8585, 0.3271], ["O", 0.1024, 0.5003, 0.3862], ["Hf", 0.0562, 0.8109, 0.2078], ["Hf", 0.6213, 0.7035, 0.3694], ["Sr", 0.3658, 0.7197, 0.1324], ["O", 0.3436, 0.5193, 0.2435], ["O", 0.4904, 0.8963, 0.5614], ["Hf", 0.9367, 0.2336, 0.5291], ["O", 0.9767, 0.3616, 0.0877], ["O", 0.0892, 0.1062, 0.9856], ["Hf", 0.517, 0.9843, 0.6924], ["O", 0.524, 0.5562, 0.7902], ["O", 0.026, 0.1167, 0.6451], ["O", 0.0853, 0.7847, 0.3883], ["O", 0.6871, 0.7288, 0.5359], ["O", 0.8129, 0.579, 0.7189], ["Sr", 0.3217, 0.0877, 0.9735], ["Sr", 0.1992, 0.5428, 0.6081], ["Sr", 0.089, 0.7457, 0.9321], ["O", 0.3089, 0.7434, 0.9168], ["O", 0.4505, 0.158, 0.6294], ["O", 0.2488, 0.9278, 0.6177], ["O", 0.4448, 0.9189, 0.0663], ["Hf", 0.1406, 0.3203, 0.4066], ["Sr", 0.1342, 0.5134, 0.1726], ["Hf", 0.3993, 0.4869, 0.3977], ["Sr", 0.698, 0.6669, 0.8506], ["O", 0.8231, 0.2735, 0.6351], ["O", 0.9746, 0.2719, 0.3628], ["O", 0.1632, 0.7139, 0.1268], ["O", 0.0836, 0.3314, 0.5619], ["O", 0.6687, 0.052, 0.6851], ["O", 0.7773, 0.3218, 0.4129], ["O", 0.1426, 0.9357, 0.8183], ["O", 0.7007, 0.2679, 0.8478], ["O", 0.294, 0.4563, 0.7935], ["Hf", 0.0606, 0.1132, 0.8164], ["Hf", 0.2136, 0.0855, 0.2804], ["Hf", 0.8544, 0.6872, 0.6006], ["Sr", 0.9026, 0.0221, 0.0302], ["O", 0.684, 0.9735, 0.0132], ["O", 0.0442, 0.1191, 0.1971], ["O", 0.8394, 0.6046, 0.4408], ["O", 0.553, 0.5522, 0.451], ["O", 0.1752, 0.306, 0.2514], ["O", 0.9237, 0.9358, 0.2426], ["Hf", 0.1043, 0.243, 0.0927], ["Hf", 0.2823, 0.8613, 0.7708], ["O", 0.6023, 0.1277, 0.4277], ["Hf", 0.1585, 0.3814, 0.8621], ["Sr", 0.722, 0.9533, 0.5113], ["Sr", 0.6456, 0.1937, 0.0392], ["Sr", 0.0402, 0.9181, 0.554], ["O", 0.5795, 0.8407, 0.7933], ["O", 0.8951, 0.0711, 0.8363], ["O", 0.9584, 0.6571, 0.235], ["O", 0.4098, 0.9736, 0.8221]]}, "run_times": ["r²SCAN and HSE06 on the channel's crystal in our DFT code (4 atoms): 11 s on 16 vCPUs (Intel Xeon).", "melt, quench and vibrations of the glass with PET-MAD, 6 runs (100 atoms): 870 to 2,480 s each on 4 vCPUs (AMD EPYC, Intel Xeon).", "r²SCAN relaxation of the glass in our DFT code, 6 runs (100 atoms): 321 to 1,198 s each on 16 vCPUs (AMD EPYC, Intel Xeon).", "levels of the glass in our DFT code, once with HSE06 and twice with dielectric-dependent PBE0, 6 runs (100 atoms): 383 to 1,085 s each on 16 vCPUs (AMD EPYC, Intel Xeon).", "melt and quench of the insulator on the channel with PET-MAD, 10 runs (282 atoms): 1,141 to 1,370 s each on 16 vCPUs (AMD EPYC).", "r²SCAN relaxation of the stack in our DFT code, 10 runs (372 atoms): 499 to 1,784 s each on 16 vCPUs (Intel Xeon)."]}